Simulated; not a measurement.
{"material": "amorphous Si₅₂B₂₉P₁₉ oxide", "family": "silicate glasses and oxynitrides", "design": {"base": "Si", "second": "B", "second_percent": 29, "third": "P", "third_percent": 19, "fourth": null, "fourth_percent": 0, "nitrogen": 0}, "nominal_atomic_percent": {"B": 9.83, "O": 66.1, "P": 6.44, "Si": 17.63}, "method": "One cell of this glass, which learned potentials quenched from the melt and DFT then relaxed. One cell's values scatter about the glass's. Springs kept the hot anions from pairing. So fast a quench leaves more disorder than a real glass has, and the composition may really crystallise or unmix. VASP then calculated the cells in r²SCAN+rVV10 at one k-point, without spin. A learned potential proposes how the ions follow a strain or a field, and directions in which it slides are pinned. That can leave one cell's modulus a fifth too high. The moduli are Voigt's averages, an upper bound. Neighbours are counted within 1.32 times the cation's usual distance to its three nearest anions, and their means are over the cations. The mean bond length averages each kind of bond's median. The formation energy is from the elements' crystals and molecules, with no correction. The electrons' responses are plain r²SCAN's. The spectrum is of independent electrons on a finer mesh, with the empty bands raised by HSE06's shift. Tauc's line is fitted where α is 30,000 to 200,000 per cm, and no gap is given where it ends well below the cells' lowest transitions. The index is at 633 nm, from ε∞ in a finite field, with that spectrum's dispersion.", "check_against_measurements": {"summary": "Against measurements on dense films and bulk glasses of oxides and oxynitrides, this method's mean error, and its root-mean-square error in a change, were: density 1% low and 5% (45 cases); Young's modulus 18% low and 21% (29 cases); index 1% high and 3% (34 cases); dielectric constant κ 3% low and 37% (76 cases); Tauc gap 13% low and 23% (31 cases, and 1 with no value). Over amorphous materials of all sorts, they were 1% high and 2% for 50 bond lengths, and 1% high and 13% for 53 coordination numbers. No formation energy or thermal conductivity was compared.", "properties": {"density": {"bar": "met", "least_change_taken_as_resolved": "12%"}, "Young's modulus": {"bar": "missed, with an error in a change of 21% (23% among films), against a bar of 11% and 64% for predicting no change", "least_change_taken_as_resolved": "26%"}, "refractive index": {"bar": "missed, with an error in a change of 4.1% among films, against a bar of 3.5% and 19% for predicting no change", "least_change_taken_as_resolved": "7%"}, "dielectric constant κ": {"bar": "missed, with an error in a change of 37% (45% among films), against a bar of 15% and 90% for predicting no change", "least_change_taken_as_resolved": "45%"}, "Tauc gap": {"bar": "missed, with an error in a change of 23%, against a bar of 9% and 39% for predicting no change", "least_change_taken_as_resolved": "26%"}, "mean bond length": {"bar": "missed, with an error in a change of 2.7% among films, against a bar of 2% and 22% for predicting no change", "least_change_taken_as_resolved": "4%"}, "mean coordination number": {"bar": "missed, with an error in a change of 13% (15% among films), against a bar of 10% and 69% for predicting no change", "least_change_taken_as_resolved": "17%"}}}, "atoms_in_the_cell": {"B": 10, "O": 66, "P": 6, "Si": 18}, "density_g_per_cm3": 2.216, "youngs_modulus_gpa": 61.273, "mean_coordination": 3.735, "mean_bond_length_angstrom": 1.546, "formation_energy_ev_per_atom": -2.697, "bulk_modulus_gpa": 42.175, "shear_modulus_gpa": 24.356, "failures": [], "structure_from_the_learned_potential": {"cubic_cell_side_angstrom": 11.153, "positions_angstrom": {"B": [[5.985, 5.274, 4.006], [3.088, 0.81, 0.446], [8.146, 1.63, 4.975], [0.742, 9.589, 1.93], [0.917, 5.33, 2.103], [7.477, 1.278, 9.605], [9.222, 3.084, 9.748], [10.694, 11.136, 8.579], [8.613, 0.302, 2.912], [0.56, 2.217, 8.084]], "O": [[10.476, 3.284, 10.215], [3.123, 9.322, 4.071], [5.127, 7.839, 4.069], [6.689, 8.29, 2.052], [6.188, 3.603, 7.56], [9.934, 0.797, 2.749], [6.41, 8.602, 9.28], [8.436, 9.0, 10.865], [7.747, 10.362, 6.209], [10.954, 5.586, 8.835], [7.439, 11.072, 9.411], [6.416, 4.698, 5.164], [0.52, 6.561, 2.509], [10.742, 7.832, 10.715], [7.397, 6.308, 8.195], [4.845, 5.051, 3.369], [3.28, 3.184, 3.806], [4.314, 5.717, 7.622], [3.264, 7.42, 6.077], [10.874, 10.034, 9.357], [2.907, 1.253, 10.328], [1.159, 1.508, 3.306], [8.659, 3.994, 6.47], [1.117, 8.102, 4.898], [10.194, 9.248, 5.948], [7.908, 0.759, 3.953], [10.859, 4.059, 5.137], [6.348, 2.03, 9.603], [0.125, 2.101, 1.109], [6.302, 8.206, 6.693], [6.25, 4.726, 9.968], [8.621, 8.611, 7.925], [6.18, 10.173, 0.287], [9.856, 7.314, 4.214], [1.963, 9.116, 10.287], [10.679, 2.746, 7.32], [0.734, 10.939, 1.547], [3.133, 4.951, 5.464], [1.808, 8.845, 1.553], [1.869, 3.574, 10.772], [1.806, 5.785, 7.336], [10.845, 9.084, 2.572], [3.312, 10.609, 0.639], [10.747, 6.716, 6.59], [9.73, 11.141, 7.629], [0.382, 1.028, 8.735], [8.386, 6.353, 10.589], [7.069, 2.203, 5.54], [7.388, 8.655, 4.351], [4.121, 3.329, 9.294], [3.976, 8.174, 0.426], [8.02, 10.618, 2.044], [0.077, 4.74, 1.161], [5.306, 10.295, 5.317], [1.77, 2.794, 8.29], [5.348, 10.443, 2.747], [9.243, 7.299, 1.624], [6.934, 6.223, 3.458], [9.45, 1.949, 5.306], [2.888, 6.584, 3.628], [0.864, 7.86, 8.351], [8.541, 4.096, 9.186], [3.564, 0.65, 3.993], [2.0, 4.669, 2.532], [8.729, 1.804, 9.827], [3.096, 1.637, 1.541]], "P": [[6.467, 7.695, 3.479], [0.185, 1.072, 2.215], [2.885, 9.125, 0.407], [3.267, 5.951, 6.639], [9.991, 3.285, 6.011], [0.477, 6.407, 7.844]], "Si": [[10.794, 7.847, 5.418], [7.041, 3.681, 6.223], [2.702, 7.834, 4.574], [5.706, 3.458, 9.101], [0.505, 8.688, 9.702], [3.2, 4.915, 3.739], [9.079, 9.829, 6.952], [7.659, 5.404, 9.515], [9.188, 7.606, 0.04], [7.142, 7.883, 8.024], [6.584, 9.383, 5.627], [4.33, 10.388, 4.025], [2.688, 2.733, 9.649], [6.532, 9.917, 1.821], [10.4, 7.491, 2.712], [2.863, 1.822, 3.159], [0.389, 3.5, 0.217], [7.122, 9.706, 10.215]]}}, "structure_relaxed_by_dft": {"cubic_cell_side_angstrom": 11.161, "positions_angstrom": {"B": [[5.99, 5.291, 4.043], [3.075, 0.814, 0.44], [8.17, 1.546, 5.006], [0.683, 9.621, 1.949], [0.889, 5.372, 2.06], [7.483, 1.26, 9.574], [9.238, 3.084, 9.698], [10.751, 11.116, 8.683], [8.619, 0.296, 2.892], [0.566, 2.197, 8.105]], "O": [[10.481, 3.273, 10.199], [3.155, 9.391, 4.082], [5.123, 7.892, 4.097], [6.672, 8.316, 2.072], [6.229, 3.565, 7.558], [9.908, 0.874, 2.699], [6.394, 8.595, 9.282], [8.416, 8.988, 10.874], [7.802, 10.374, 6.254], [10.976, 5.573, 8.803], [7.445, 11.057, 9.411], [6.465, 4.654, 5.146], [0.469, 6.588, 2.488], [10.726, 7.798, 10.769], [7.373, 6.299, 8.183], [4.828, 5.094, 3.433], [3.238, 3.233, 3.771], [4.434, 5.703, 7.403], [3.203, 7.452, 6.053], [10.965, 10.056, 9.514], [2.939, 1.274, 10.329], [1.137, 1.516, 3.298], [8.688, 3.931, 6.462], [1.112, 8.187, 4.793], [10.228, 9.21, 6.001], [7.943, 0.666, 3.986], [10.877, 3.957, 5.127], [6.343, 2.003, 9.61], [0.155, 2.134, 1.094], [6.315, 8.245, 6.691], [6.264, 4.699, 9.964], [8.627, 8.578, 7.956], [6.156, 10.176, 0.274], [9.856, 7.317, 4.234], [2.002, 8.947, 10.379], [10.684, 2.703, 7.341], [0.681, 10.966, 1.552], [2.947, 5.014, 5.425], [1.779, 8.891, 1.631], [1.872, 3.587, 10.745], [1.937, 5.851, 7.506], [10.771, 9.106, 2.546], [3.247, 10.614, 0.622], [10.934, 6.673, 6.528], [9.794, 11.066, 7.727], [0.4, 1.032, 8.803], [8.373, 6.345, 10.585], [7.089, 2.149, 5.539], [7.391, 8.7, 4.352], [4.13, 3.345, 9.261], [4.003, 8.214, 0.634], [8.016, 10.648, 2.001], [0.065, 4.773, 1.107], [5.349, 10.362, 5.323], [1.779, 2.785, 8.277], [5.354, 10.501, 2.742], [9.183, 7.287, 1.644], [6.921, 6.271, 3.507], [9.472, 1.854, 5.358], [2.891, 6.651, 3.571], [0.803, 7.884, 8.381], [8.565, 4.115, 9.157], [3.574, 0.708, 4.005], [1.986, 4.726, 2.487], [8.739, 1.802, 9.732], [3.071, 1.633, 1.541]], "P": [[6.455, 7.739, 3.502], [0.163, 1.109, 2.195], [2.879, 9.111, 0.507], [3.262, 5.979, 6.59], [10.012, 3.206, 6.019], [0.53, 6.414, 7.861]], "Si": [[10.846, 7.849, 5.4], [7.067, 3.634, 6.211], [2.707, 7.894, 4.528], [5.721, 3.433, 9.09], [0.513, 8.653, 9.785], [3.163, 4.969, 3.711], [9.12, 9.8, 7.002], [7.661, 5.399, 9.499], [9.16, 7.593, 0.057], [7.132, 7.878, 8.026], [6.618, 9.434, 5.642], [4.356, 10.462, 4.036], [2.703, 2.743, 9.633], [6.523, 9.943, 1.81], [10.354, 7.507, 2.714], [2.841, 1.851, 3.155], [0.388, 3.522, 0.177], [7.107, 9.701, 10.219]]}}, "run_times": ["melt and quench on the learned potential PET-MAD-S 1.6, 6 runs (97 to 100 atoms): 4,213 to 5,245 s each on 4 vCPUs (AMD EPYC).", "r²SCAN+rVV10 relaxation in VASP, 6 runs (97 to 100 atoms): 177 to 866 s each on 16 vCPUs (AMD EPYC, Intel Xeon).", "r²SCAN response to a field in VASP, 4 runs (97 to 100 atoms): 614 to 1,838 s each on 16 vCPUs (AMD EPYC, Intel Xeon).", "r²SCAN response to a field in VASP (again, by damped steps, as the Born charges had missed their sum rule), 3 runs (97 to 100 atoms): 1,169 to 1,721 s each on 16 vCPUs (AMD EPYC, Intel Xeon).", "r²SCAN+rVV10 force constants in VASP, 4 runs (97 to 100 atoms): 558 to 692 s each on 16 vCPUs (AMD EPYC, Intel Xeon).", "r²SCAN+rVV10 elastic constants in VASP, 6 runs (97 to 100 atoms): 567 to 1,088 s each on 16 vCPUs (AMD EPYC, Intel Xeon).", "HSE06 levels in VASP, 4 runs (97 to 100 atoms): 81 to 156 s each on 16 vCPUs (AMD EPYC, Intel Xeon).", "r²SCAN optical spectrum in VASP, 4 runs (97 to 100 atoms): 482 to 567 s each on 16 vCPUs (AMD EPYC, Intel Xeon)."]}